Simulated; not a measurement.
{"formula": "Ti3SiN", "space_group": "Cmcm", "property": "dilute substitutional solute", "of": {"solute": "Cu"}, "method": {"name": "r²SCAN supercell, relaxed in a fixed cell and corrected for its strain", "program": "dft", "known_error": "In pure non-magnetic metals, plain r²SCAN missed 22 measured heats of solution by 0.13 eV on average and up to 0.5, 32 changes of volume by 0.6 Å³ and up to 3.8, with transition metals' the worst, and 18 bindings with a vacancy by 0.07 eV and up to 0.2, and all three heats at saturation were 0.3 to 0.7 eV too high; no compound was checked."}, "notes": ["One atom of Cu took the place of one of Si or Ti or N in a supercell of 60 atoms that repeats every 9.4 Å, and the atoms were relaxed in the fixed cell. Each of four unlike sites was calculated.", "An element's sites are numbered in the order in which the structure lists them."], "structure": {"cell": {"a": 3.123, "b": 10.369, "c": 8.037}, "sites": [["Ti", "4c", 0, 0.0503, 0.25], ["Ti", "8f", 0, 0.37, 0.0483], ["Si", "4c", 0, 0.7458, 0.25], ["N", "4a", 0, 0, 0]], "relaxed_in": "r²SCAN", "starting_structure": "a calculated one, made by putting other elements into a structure from the Materials Project or the Crystallography Open Database and relaxing it with the learned potential PET-OMat"}, "values": {"replaces": "Si", "heat_of_solution_from_its_element_eV": -0.19, "chemical_potential_of_the_replaced_atom_for_that_heat_from_its_element_eV": -2.0, "heat_of_solution_at_saturation_eV": 0.05, "change_of_volume_Å3_per_solute_atom": 0.8}, "ground_state": {"method": "r²SCAN", "program": "dft", "energy_above_hull_meV_per_atom": 0, "magnetic_order": "none"}, "notes_on_the_results": {"notes": ["Its heat of solution on Si is −0.19 eV, counted from fcc Cu (space group Fm-3m), so dissolving it gives off heat. That is for the growth of the host that favours the solute most, with a chemical potential, counted from the element at 0 K, of −2.00 eV for Si, in equilibrium with solid Ti₂N from the Materials Project and solid Ti₅Si₃ from the Materials Project. The heat would be 2.05 eV on Ti1, 2.20 eV on Ti2 and 2.98 eV on N, in the growth that favours each. So those differences needn't be site preferences. The Cu prefers the site of Si to that of Ti1 by 3.00 eV where the host is grown poorest in Si or N, and the site of Si to that of Ti1 by 1.11 eV where it is poorest in Ti. At saturation the heat on Si is 0.05 eV, with chemical potentials, counted from the elements at 0 K, of −0.05 eV for Cu and −1.80 eV for Si, in equilibrium with solid Ti₃CuN from Alexandria. That heat depends on how stable solid Ti₃CuN really is, for which only a predicted structure was used. The higher the heat at saturation, the less dissolves.", "With the Cu on Si, relaxing moves the nearest atoms: 8 Ti by 0.02 Å outwards on average. The Cu stays on the site, and as nearest neighbours has 8 Ti at 2.59 to 2.73 Å and 2 Si at 3.05 Å. By the cell's stress and the host's bulk modulus, each atom of Cu would swell the crystal by 0.8 Å³, or 6% of a mean atom's volume. The Cu has next to no moment.", "On Ti1 the Cu would change the volume by −1.2 Å³, and has 2 N at 2.13 Å and 2 Si at 2.51 Å. On Ti2 it would change the volume by −1.0 Å³, and has 2 N at 2.37 Å, 3 Si at 2.44 to 2.59 Å and 2 Ti at 2.84 Å. On N it would change the volume by +14.9 Å³, and has 6 Ti at 2.27 to 2.33 Å.", "No site between the atoms was calculated. Each cell was relaxed again after the Cu had been pushed 0.3 Å off its place, so that no symmetry could hold it. That gained no more than 0.02 eV. A lower form may still have been missed. Zero-point motion and the entropy of vibrations are left out."]}, "run_times": {"this_property": ["Choice of a supercell: 4 s on 16 vCPUs (AMD EPYC).", "r²SCAN single point, 11 runs: from 11 s (10 atoms, 1,080 k-points) to 4.3 min (60 atoms, 180 k-points) on 16 vCPUs, summing to 15 min.", "r²SCAN relaxation in a fixed cell, 12 runs (60 atoms, 3×3×3 k-mesh): from 31 s (4 steps) to 2.6 min (6 steps) on 16 vCPUs, summing to 17 min.", "Together these used 8.6 vCPU-hours.", "Its runs, timed or not, include those on the perfect crystal, but not any shared ones behind its elements' energies and its competing phases."]}}